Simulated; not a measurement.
{"formula": "SrRuTeO6", "space_group": "P312", "property": "relaxed structure and formation energy", "method": {"name": "r²SCAN", "program": "dft", "known_error": "On oxides and halides in our tests, it missed measured formation enthalpies by 0.07 eV per atom and volumes by 1% on average. Its competing phases and elements may have used any of our builds. Put on one zero, their energies agreed within 0.13 meV per atom in nine of ten, but about one magnetic run in fifty ended in another state."}, "notes": ["A learned potential took the relaxation's first steps, and DFT finished it. No distortion of lower symmetry was looked for, except any that an order of spins or orbitals brings, so the crystal may be unstable against one.", "The values with spin–orbit coupling rest on a further run, with no atom moved and the spins started along c. All the others leave it out.", "The hull is built from a list of measured and predicted phases of these elements, in the same method. Most of those were relaxed by a learned potential and then loosely by DFT, which in a few left the potential's cell as it was.", "In our tests the cohesive energies of 22 transition metals missed by 0.4 eV per atom on average, and a compound carries its elements' errors in proportion.", "Our list of phases has no other structure of this formula, so none was compared.", "Its gap is called direct or indirect in the zone of the magnetic cell, which is twice as large as the crystal's primitive cell and folds its bands.", "The magnetic orders were compared without spin–orbit coupling, which is strong on Ru, and can change which is lowest.", "r²SCAN can choose the wrong magnetic order, or give one to a crystal that really has none."], "caution": "Some of these results are doubtful; see the notes after them.", "structure": {"cell": {"a": 5.241, "c": 5.361}, "sites": [["Sr", "1a", 0, 0, 0], ["Ru", "1d", "1/3", "2/3", 0.5], ["Te", "1f", "2/3", "1/3", 0.5], ["O", "6l", 0.3829, 0.0069, 0.7036]], "relaxed_in": "r²SCAN", "before_relaxation": {"source": "a calculated one from the Alexandria database", "space_group": "P312", "cell": {"a": 5.308, "c": 5.415}, "sites": [["Sr", "1a", 0, 0, 0], ["Ru", "1d", "1/3", "2/3", 0.5], ["Te", "1f", "2/3", "1/3", 0.5], ["O", "6l", 0.3767, 0.0025, 0.7032]]}}, "values": {"formation_energy_eV_per_atom": -1.711, "energy_above_hull_meV_per_atom": 0, "cohesive_energy_eV_per_atom": 4.76, "band_gap_eV": 0.51, "gap_is_direct": true, "least_direct_gap_eV": 0.51, "density_g_per_cm3": 5.37, "volume_Å3_per_atom": 14.17, "magnetic_order": "antiferromagnetic", "kind_of_order_is_decided_in_this_method": false, "net_moment_μB_per_formula_unit": 0.0, "formation_energy_with_spin_orbit_eV_per_atom": -1.703, "band_gap_with_spin_orbit_eV": 0.45, "dimensions_of_bonding": 3, "is_polar": false, "nearest_neighbours_Å": {"Te–O": 1.95, "Ru–O": 1.99, "Sr–O": 2.55}, "neighbours": {"Sr": "6 O at 2.55 Å [SrO₆ octahedron, angles 85 to 96°]", "Ru": "6 O at 1.99 Å [RuO₆ octahedron, angles 78 to 97°]", "Te": "6 O at 1.95 Å [TeO₆ octahedron, angles 81 to 97°]", "O": "1 Te at 1.95 Å, 1 Ru at 1.99 Å (Te–O–Ru 100°) and 1 Sr at 2.55 Å"}, "lowest_mixture_of_other_formulas": [{"formula": "SrTeO4", "space_group": "Pbcn", "share_of_atoms": 0.667, "formation_energy_eV_per_atom": -1.962, "structure_is_from": "the Materials Project"}, {"formula": "RuO2", "space_group": "P4_2/mnm", "share_of_atoms": 0.333, "formation_energy_eV_per_atom": -1.193, "structure_is_from": "the Materials Project"}], "energy_above_that_mixture_meV_per_atom": -5}, "notes_on_the_results": {"notes": ["Through its 6 O, Sr shares corners with 6 Ru and 6 Te. Through its 6 O, Ru shares edges with 3 Te, and corners with 6 Sr. Through its 6 O, Te shares edges with 3 Ru, and corners with 6 Sr.", "The formation energy is relative to fcc Sr (ferromagnetic in r²SCAN, unlike the real metal; the moments lower that metal by about 8 meV per Sr atom), hcp Ru, trigonal Te and O₂ molecules.", "The magnetic order is undecided, since the lowest states are too close to rank with confidence.", "The gap depends on the order: in r²SCAN and on the same k-points, another state, with a net moment of 2.0 μB per formula unit, has a gap that is 0.10 eV narrower.", "Without a U, the gap in r²SCAN of a compound with moments on an open d shell can be several times too narrow."]}, "run_times": {"relaxation_and_ground_state": ["The learned potential PET-MAD, first guess at the structure, which DFT may not use (9 atoms): 13 s on 4 vCPUs (AMD EPYC).", "r²SCAN single point, 12 runs: from 7 s (9 atoms, 5×5×5 k-mesh, light settings) to 25 s (9 atoms, 384 k-points, spin-polarised) on 4 vCPUs (AMD EPYC), summing to 2.9 min.", "r²SCAN single point, 6 runs (spin-polarised): from 10 s (18 atoms, 96 k-points, light settings) to 27 s (36 atoms, 48 k-points, light settings) on 16 vCPUs (AMD EPYC), summing to 1.7 min.", "r²SCAN relaxation (9 atoms, 150 k-points, spin-polarised, 6 steps): 9 s on 16 vCPUs (AMD EPYC).", "r²SCAN single point with band energies, 4 runs (18 atoms, spin-polarised): from 8 s (75 k-points, bands at 12 k-points) to 34 s (196 k-points, bands at 71 k-points) on 16 vCPUs, summing to 91 s.", "r²SCAN+SOC single point with band energies (18 atoms, 75 k-points, bands at 12 k-points): 70 s on 16 vCPUs (AMD EPYC).", "Together these used 85 vCPU-minutes."]}}